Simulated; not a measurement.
{"fragment": "IrH(CO)4", "formula": "IrC4HO4", "covered_by": "NH*, 6 in the cell, or 5.8 a nm²", "face": "Ir(111)", "about": "Part of a network of reactions for the thermal atomic layer deposition of Ir on itself. The slab was cut from the crystal at rev-vdW-DF2's lattice (a = 3.859 Å), and is 11.1 Å thick, with its lowest 67% of atoms held. In rev-vdW-DF2's tests of this slab with Cl, CO and an adatom, a finer k-mesh than the energies' moved an energy of adsorption by up to 0.02 eV (1.0%), a wider cell (where the site was the same) by 0.05 eV (2.3%), and more held layers by 0.06 eV (2.9%), where the percentages are of those energies' mean size.", "method": "Plane-wave PAW DFT in our DFT code. rev-vdW-DF2 made the structures and vibrations, from starts that learned potentials proposed, and r²SCAN+rVV10, optB88-vdW and RPBE are single points on those structures. optB88-vdW is close kin to rev-vdW-DF2, so their agreement shows little. RPBE has no dispersion, so it binds large fragments too weakly, to the slab and to each other. A star marks what is adsorbed. Energies are electronic, with no zero-point energy unless they say so. PET-MAD ran with D3 dispersion. The slab is Ir96, with its lowest 64 atoms held, in a cell of 1.03 nm² by 32.5 Å, with a dipole correction. Its k-mesh is 2×2 shifted for structures and 3×3 shifted for energies, which are extrapolated from a Gaussian smearing of 0.2 eV. Each energy had a search for lower electronic states. rev-vdW-DF2's also tested for a magnet, and the other methods have spin only where it found one. In a bond or a structure the slab's atoms are marked (s) and the layer's (l), and z is from the slab's highest atom under the layer alone. Atoms count as bonded within 1.22 times the sum of their covalent radii plus 0.1 Å, and hollows of different stacking aren't told apart. Wavenumbers are with the slab held still, so by the reduced mass the stretch of a bond to one of its atoms is too low, by up to about half where that atom is much the lighter. The layer is held still too, so the stretch of a heavy atom's bond to one of its light atoms can be several times too low. The layer's copies are spectators, and whatever the equation names is added to them. Every structure has that same count, which stay whole on the slab but are arranged anew, and its energy is taken against the layer alone, as its own search arranged it, which needn't be the lowest way. What is added can squeeze the spectators into the rest of a small cell, which can cost more than on a wide face at this coverage. Only a metal atom that is added, bare or in a complex, may bond to spectators, and not if one of its ligands is their like. Any other bond to one counts as another species, and so as another step. Whether such a layer would form, or last at a process's temperature, isn't tested here.", "the_layer_alone_in_rev-vdW-DF2": {"copies_by_their_bonds": {"N to 3 Ir": 6}}, "known_errors": ["Against 9 binding energies of H, O and small molecules on Ru, Rh and Ir, derived from measurements, the mean absolute error was 0.33 eV (29% of the mean size) in rev-vdW-DF2, 0.49 (43%) in r²SCAN+rVV10, 0.33 (29%) in optB88-vdW and 0.29 (25%) in RPBE. In rev-vdW-DF2, all of them were too strong. RPBE's error is mostly that of NH₃ and two alkanes, which it binds too weakly or not at all. In rev-vdW-DF2, 7 differences between them of over 0.2 eV (0.61 on average) were 25% off, and 100% had the right sign. So rev-vdW-DF2 missed our pass mark (0.2 eV and 25%, with differences under 50% off and 85% right in sign). Trends between faces are barely tested. No measured case had a halogen, a precursor or a large ligand, or was on Mo or a compound.", "In all 26 whole reactions that were checked against tabulated enthalpies (of metal halides, carbonyls and RuO₄), all four methods put the way from the gaseous precursor to the film too far uphill, by a mean 1.6 to 1.9 eV a molecule (47% to 57% of the mean size). Their spread doesn't show this error, and how it's shared among the steps is unknown.", "That check is of clean faces. Among spectators only two values were checked, water's binding among O on Ru and CO's barrier to burning among O on Rh (with 0.44 of a layer, against the measured 0.5), and the mean absolute error was 0.18 eV (20% of the mean size) in rev-vdW-DF2, 0.33 (37%) in r²SCAN+rVV10, 0.18 (21%) in optB88-vdW and 0.27 (30%) in RPBE. These are too few for a pass.", "A lower arrangement may exist. A fragment that is no step's reactant has seldom had such a start.", "Of 161 random states and tops on covered faces, a search twice as long from another seed found one lower by over 0.1 eV for 29 (18%), by 1.12 eV at most, and only a higher one for 25. It found one for 1 of the 2 that had none.", "In 14 random cases with no spin in the narrower cells, VASP's r²SCAN+rVV10 gave the saddles' heights over their two ends within 0.008 eV of this program's on average (1.0% of their mean size), and 0.04 eV at worst."], "search": "The learned potential PET-MAD relaxed 56 starts, and then 32 changes to the lowest. The starts brought the free molecule down onto the layer or into a hole in it, or took its poses from the clean face, so a lower form may lie behind a barrier. Another learned potential relaxed the lowest again. DFT relaxed 7 of the proposed structures. The given state is from one that was taken from the path of a step.", "reaction": "IrH(CO)4(g) → IrH(CO)4*", "its_energy_eV": {"covered": {"rev-vdW-DF2": -2.71, "r²SCAN+rVV10": -3.38, "optB88-vdW": -2.65, "RPBE": -0.71, "range": "2.67 eV, 113% of their mean size (0.73 eV without RPBE)", "signs": "agree"}}, "entrance": "PET-MAD pressed the molecule through the layer onto the slab and lifted it off in several ways, and DFT relaxed only the highest point of the lowest one or two, with the height of its centre held and springs that keep its bonds from stretching far, which can raise it. A point whose layer then moved by over 0.8 Å is passed over, so the easiest way in may be lower. It lay 4.1 Å from the slab, and at -0.34 eV against the free molecule in rev-vdW-DF2. So no clear barrier over the gas was seen, but the potential may hide one further in.", "in_rev-vdW-DF2": {"bonded": "Ir to 3 Ir; C to 1 Ir (×2); H to 1 Ir", "bonds_to_the_slab_Å": {"Ir1–Ir(s)": [2.67, 2.77, 2.91], "C6–Ir(s)": [2.01], "C8–Ir(s)": [1.86], "H10–Ir(s)": [1.69]}, "own_bonds_Å": {"Ir1–C2": 1.88, "C2–O3": 1.16, "Ir1–C4": 1.91, "C4–O5": 1.15, "Ir1–C6": 2.06, "C6–O7": 1.2, "Ir1–C8": 2.46, "C8–O9": 1.18, "Ir1–H10": 1.89}, "bader_charge_e": -0.48, "bader_charges_e": {"Ir1": 0.58, "C2": 0.97, "O3": -1.12, "C4": 0.98, "O5": -1.1, "C6": 0.78, "O7": -1.13, "C8": 0.83, "O9": -1.13}, "work_function_eV": {"the_layer_alone": 3.56, "with_it": 4.51}, "wavenumbers_cm-1": "48 53 60 67 76 81 90 97 128 206 307 366 374 388 430 453 459 471 487 490 507 514 555 648 996 1665 1677 1827 1976 2026", "to_the_nearest_spectators_Å": ["O9–H(l) 2.16", "C6–N(l) 2.55", "O3–H(l) 2.58"], "structure_Å": "Ir1 0.00 0.00 2.13; C2 -1.06 -1.36 2.87; O3 -1.69 -2.18 3.38; C4 0.43 0.94 3.73; O5 0.67 1.44 4.74; C6 1.70 -1.18 2.14; O7 2.15 -1.75 3.09; C8 -2.01 1.40 1.94; O9 -2.49 1.75 2.96; H10 1.02 1.45 1.48; Ir(s) -0.40 -1.19 -0.22; Ir(s) -1.75 1.17 0.11; Ir(s) 0.97 1.17 -0.18; Ir(s) 2.26 -1.14 0.21; H(l) -4.33 2.56 2.16; N(l) 3.85 -2.00 1.05; H(l) -0.52 -4.15 2.21"}, "notes": ["On the clean face it relaxed to IrH(CO)2* + 2 CO*."], "doubts": ["Some of these results are doubtful; see the notes after them."], "notes_on_the_results": {"doubts": ["In rev-vdW-DF2 5 of 7 starts of IrH(CO)4* didn't stay as they were. The lowest of those became IrH(CO)3* + CO*, 0.10 eV below the given state, which may be short-lived."]}, "run_times": ["a search for a fragment's layers with the learned potential PET-MAD (136 atoms): 1,955 s on 16 vCPUs (AMD EPYC).", "anneals by molecular dynamics, and relaxations with a learned potential, and not DFT (108 atoms): 122 s on one shared H100.", "relaxations with a learned potential, and not DFT, 2 runs (108 to 118 atoms): 1 to 4 s each on one shared H100.", "rev-vdW-DF2 relaxation of a slab in our DFT code, 12 runs (108 to 118 atoms): 86 to 1,186 s each on 16 vCPUs (AMD EPYC, Intel Xeon).", "rev-vdW-DF2 single point on a slab in our DFT code, with a search for lower electronic states, 5 runs (108 to 118 atoms): 69 to 1,154 s each on 16 vCPUs (AMD EPYC, Intel Xeon).", "a search for a fragment's poses with the learned potential PET-MAD (106 atoms): 2,146 s on 16 vCPUs (AMD EPYC).", "a search for a fragment's poses among spectators with the learned potential PET-MAD (118 atoms): 1,115 s on 16 vCPUs (Intel Xeon).", "r²SCAN+rVV10 single point on a slab in our DFT code, with a search for lower electronic states, 3 runs (108 to 118 atoms): 295 to 466 s each on 16 vCPUs (AMD EPYC).", "optB88-vdW single point on a slab in our DFT code, with a search for lower electronic states, 3 runs (108 to 118 atoms): 78 to 349 s each on 16 vCPUs (AMD EPYC, Intel Xeon).", "RPBE single point on a slab in our DFT code, with a search for lower electronic states, 3 runs (108 to 118 atoms): 62 to 290 s each on 16 vCPUs (AMD EPYC, Intel Xeon).", "rev-vdW-DF2 force constants of an adsorbate by finite differences in our DFT code, 2 runs (118 atoms): 1,661 to 1,981 s each on 16 vCPUs (Intel Xeon).", "rev-vdW-DF2 relaxation with a molecule's height held in our DFT code, with the learned potential PET-MAD choosing the steps, 2 runs (118 atoms): 387 to 814 s each on 16 vCPUs (AMD EPYC)."]}